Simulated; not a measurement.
{"material": "AlN with Lu on 16.7% of the cation sites, as a (0001) film at -1% biaxial strain", "wanted": "its permittivity, stiffness and piezoelectric constants", "series": ["AlN with 8 X on cation sites, in a cell of 48 formula units, as a film at -1% strain: the element X changes", "AlN with n Lu on cation sites, in a cell of 48 formula units, as a film at -1% strain: the number n changes", "AlN with 8 Lu on cation sites, in a cell of 48 formula units, as a film: the strain changes"], "method": "Plane-wave PAW DFT in our DFT code, at 0 K, in a neutral periodic cell of 48 formula units, Al40Lu8N48, with a smooth cutoff centred at 570 eV (510 in HSE06). Structures were searched with the learned potential PET-MAD, and relaxed on the forces of r²SCAN+rVV10. The cations are in one fixed quasi-random arrangement. The film is a bulk cell with no surfaces, whose plane is held at this strain from the same composition's stress-free wurtzite phase (positive is tensile). Its height is free. Values in r²SCAN, PBEsol and LDA are each relaxed again in that functional, on its own lattice. Gaps are between the last filled and the first empty level on four k-points that include Γ, after a search for lower electronic states, and HSE06's are on the r²SCAN+rVV10 structures. Optical permittivities and Born charges are by perturbation theory, on k-points that our DFT code refines. The ions' harmonic response, the stiffness and the Berry phases are by finite differences on the k-point (¼, ¼, ¼).", "definitions": "Permittivities are relative and at fixed strain, stiffnesses are at fixed field, and piezoelectric constants are the proper ones. All are those of one domain, with no part from moving walls, hopping defects or a change of phase. Axis 3 is c, from a cation to the anion that it bonds along c, and the tensors are averaged about it. d33f = e33/C33 and e31f = e31 − e33·C13/C33 are a clamped film's, kt² = e33²/(e33² + ε₀·ε33·C33), and the sound speed is the longitudinal one at open circuit. Stiffnesses are the slopes of the stress in the strained state, and C13 is that of σ3. The effective polar frequency is that at which one vibration with all the Born charges' strength would give the ions' part of the permittivity. The shifts are means along axis 3, for a field or a strain along it, and linearity is tested only there. Coordinations are Hoppe's effective ones.", "known_errors": ["Mean errors of r²SCAN+rVV10 against measurements at room temperature, with marks that were set beforehand: undoped wurtzites' stiffness, 5% on 15 values (mark 10%); undoped wurtzites' piezoelectric constants, 17% on 6 values (mark 20%); undoped wurtzites' static permittivity, 8% on 5 values (mark 15%); AlScN's stiffness, 5% on 14 values (mark 10%) and 8% on 6 changes with doping (mark 50%); AlScN's piezoelectric constants e, 10% on 11 values (mark 20%) and 22% on 2 changes with doping (mark 50%); AlScN's piezoelectric constants d, 13% on 7 values (mark 30%); d33 in wurtzite alloys other than AlScN, 57% on 4 values (mark 30%), which misses; their gain in d33, 37% on 6 changes with doping (mark 50%); AlN alloys' coupling, 36% on 7 values (mark 30%) and 65% on 2 changes with doping (mark 50%), which misses; AlN alloys' sound speed, 6% on 5 values (mark 7%) and 20% on 3 changes with doping (mark 50%); AlN alloys' static permittivity, 19% on 8 values (mark 20%); wurtzites' optical permittivity, 12% on 11 values (mark 10%) and 37% on 5 changes with doping (mark 50%), which misses.", "For AlN and its alloys alone, the sizes were off by these amounts: static permittivity −35 to +15% (9 values); constants e −13 to +24% (14 values); constants d −22 to +28% (9 values); coupling −4 to +94% (7 values); stiffness −16 to +14% (19 values); optical permittivity −6 to −3% (3 values).", "Most alloys' measured values are films' or resonators', and laboratories differ by up to about half, so that error may not all be the method's. Strained films, GaN's piezoelectric constants and hosts other than AlN, GaN and ZnO weren't checked against measurements.", "Against denser k-meshes, in three alloys, the semilocal permittivities, stiffnesses and e33 moved by 0.2% at most, and the shears' e by under 2%.", "In 8 polar cells VASP, along our DFT code's patterns of shifts, differed on average by 12.6% in the ions' part of ε33, 1.2% in e33 and 0.3% in C33.", "In 12 nitride alloys, the standard deviation between two or three quasi-random arrangements was 0 to 8% in e33, 1 to 12% in d33f and 0 to 5% in ε33."], "phases": {"wurtzite": {"static_permittivity_33": {"r²SCAN+rVV10": 10.34, "r²SCAN": 10.38, "PBEsol": 10.99, "LDA": 10.72}, "static_permittivity_11": {"r²SCAN+rVV10": 8.47, "r²SCAN": 8.49, "PBEsol": 8.99, "LDA": 8.81}, "optical_permittivity_33": {"r²SCAN+rVV10": 4.81, "r²SCAN": 4.79, "PBEsol": 5.25, "LDA": 5.17}, "optical_permittivity_11": {"r²SCAN+rVV10": 4.62, "r²SCAN": 4.6, "PBEsol": 5.03, "LDA": 4.96}, "e33_C_per_m2": {"r²SCAN+rVV10": 1.6, "r²SCAN": 1.55, "PBEsol": 1.66, "LDA": 1.74}, "e31_C_per_m2": {"r²SCAN+rVV10": -0.73, "r²SCAN": -0.7, "PBEsol": -0.74, "LDA": -0.77}, "e15_C_per_m2": {"r²SCAN+rVV10": -0.39, "r²SCAN": -0.38, "PBEsol": -0.41, "LDA": -0.42}, "d33f_pm_per_V": {"r²SCAN+rVV10": 5.12, "r²SCAN": 4.95, "PBEsol": 5.75, "LDA": 5.75}, "e31f_C_per_m2": {"r²SCAN+rVV10": -1.37, "r²SCAN": -1.31, "PBEsol": -1.45, "LDA": -1.52}, "thickness_coupling_kt2_percent": {"r²SCAN+rVV10": 8.2, "r²SCAN": 7.7, "PBEsol": 8.9, "LDA": 9.5}, "C33_GPa": {"r²SCAN+rVV10": 314, "r²SCAN": 313, "PBEsol": 289, "LDA": 302}, "C11_GPa": {"r²SCAN+rVV10": 347, "r²SCAN": 346, "PBEsol": 325, "LDA": 340}, "C12_GPa": {"r²SCAN+rVV10": 152, "r²SCAN": 149, "PBEsol": 147, "LDA": 156}, "C13_GPa": {"r²SCAN+rVV10": 125, "r²SCAN": 123, "PBEsol": 123, "LDA": 131}, "C44_GPa": {"r²SCAN+rVV10": 98, "r²SCAN": 98, "PBEsol": 89, "LDA": 93}, "sound_speed_along_c_km_per_s": {"r²SCAN+rVV10": 8.34, "r²SCAN": 8.34, "PBEsol": 8.07, "LDA": 8.17}, "gap_eV": {"r²SCAN+rVV10": 4.22, "r²SCAN": 4.23, "PBEsol": 3.57, "LDA": 3.81, "HSE06": 4.98}, "lattice_constants_A": {"r²SCAN+rVV10": [3.175, 5.088], "r²SCAN": [3.179, 5.097], "PBEsol": [3.182, 5.093], "LDA": [3.157, 5.049]}, "what_explains_them_in_r²SCAN+rVV10": {"c_over_a": 1.603, "mean_u": 0.3828, "least_and_most_buckling_of_a_column_A": [0.31, 0.69], "volume_per_cation_site_A3": 22.21, "density_g_per_cm3": 4.908, "by_element": {"Al": {"coordination": 4.0, "bond_A": 1.896, "bader_charge_e": 2.49, "born_charge_11_33_e": [2.58, 2.7], "shift_against_N_pm_per_MV_per_cm": 0.22, "shift_against_N_pm_per_percent_of_strain": 0.79}, "Lu": {"coordination": 4.0, "bond_A": 2.14, "bader_charge_e": 1.93, "born_charge_11_33_e": [2.86, 3.11], "shift_against_N_pm_per_MV_per_cm": 0.34, "shift_against_N_pm_per_percent_of_strain": 2.36}, "N": {"coordination": 3.8, "bond_A": 1.914, "bader_charge_e": -2.4, "born_charge_11_33_e": [-2.63, -2.77]}}, "mean_stress_in_the_plane_GPa": -3.9, "effective_polar_frequency_11_33_per_cm": [638, 561], "ions'_part_of_the_permittivity_33": {"linear": 5.53, "between fields of ±1 MV/cm": 5.53}, "with_the_ions_clamped": {"e33_C_per_m2": -0.53, "C33_GPa": 431}, "ions'_part_of_e33_C_per_m2": {"linear": 2.14, "between strains of ±0.5%": 2.14}}}}, "changes": {"from": "AlN with Lu on 16.7% of the cation sites, as a (0001) film at 0% biaxial strain", "the wurtzite phase's static permittivity along c": {"r²SCAN+rVV10": -0.34, "r²SCAN": -0.34, "PBEsol": -0.39, "LDA": -0.39, "methods_agree_on_the_sign": "yes"}, "the wurtzite phase's e33, in C/m²": {"r²SCAN+rVV10": -0.25, "r²SCAN": -0.25, "PBEsol": -0.27, "LDA": -0.27, "methods_agree_on_the_sign": "yes"}, "the wurtzite phase's d33 with its plane clamped, in pm/V": {"r²SCAN+rVV10": -1.25, "r²SCAN": -1.23, "PBEsol": -1.51, "LDA": -1.5, "methods_agree_on_the_sign": "yes"}, "the wurtzite phase's thickness coupling kt², in %": {"r²SCAN+rVV10": -2.9, "r²SCAN": -2.8, "PBEsol": -3.3, "LDA": -3.4, "methods_agree_on_the_sign": "yes"}, "the wurtzite phase's C33, in GPa": {"r²SCAN+rVV10": 23, "r²SCAN": 22, "PBEsol": 23, "LDA": 25, "methods_agree_on_the_sign": "yes"}}, "r²SCAN+rVV10_structure_of_the_wurtzite_phase": {"cell_A": [[9.525, 0.0, 0.0], [0.0, 10.998, 0.0], [0.0, 0.0, 10.177]], "fractional_positions": {"Al": "0.0023 0.0005 0.9996; 0.1631 0.2473 0.9983; 0.9980 0.1624 0.2482; 0.1613 0.4089 0.2467; 0.9935 0.0002 0.5002; 0.1568 0.2506 0.4982; 0.9975 0.1661 0.7494; 0.1610 0.4099 0.7532; 0.0071 0.5035 0.9955; 0.1586 0.7546 0.0032; 0.0032 0.6735 0.2493; 0.1581 0.9236 0.2472; 0.9950 0.4999 0.5068; 0.1549 0.7564 0.5007; 0.9962 0.6679 0.7497; 0.1575 0.9210 0.7540; 0.3287 0.9992 0.0012; 0.4992 0.2508 0.0052; 0.3295 0.1729 0.2453; 0.5068 0.4030 0.2496; 0.5056 0.2448 0.4945; 0.3292 0.1603 0.7528; 0.3298 0.4908 0.0131; 0.4988 0.7523 0.9985; 0.5035 0.9256 0.2535; 0.5087 0.7544 0.5086; 0.4999 0.9194 0.7504; 0.8340 0.2515 0.9944; 0.6704 0.1614 0.2550; 0.6743 0.9976 0.5019; 0.8337 0.2492 0.5056; 0.6683 0.1641 0.7443; 0.8395 0.4182 0.7528; 0.6656 0.5000 0.9981; 0.8428 0.7500 0.9963; 0.8397 0.9193 0.2540; 0.6757 0.5001 0.5103; 0.8354 0.7494 0.5064; 0.6751 0.6720 0.7522; 0.8400 0.9151 0.7470", "Lu": "0.3306 0.0035 0.4931; 0.5039 0.4045 0.7499; 0.3291 0.6716 0.2381; 0.3299 0.4937 0.4825; 0.3272 0.6710 0.7531; 0.6689 0.0015 0.9951; 0.8423 0.4137 0.2481; 0.6695 0.6726 0.2489", "N": "0.9979 0.0038 0.1869; 0.1591 0.2464 0.1852; 0.9950 0.1638 0.4390; 0.1358 0.4071 0.4303; 0.9979 0.0047 0.6878; 0.1636 0.2456 0.6897; 0.9985 0.1655 0.9368; 0.1667 0.4120 0.9415; 0.0230 0.5149 0.1795; 0.1486 0.7672 0.1849; 0.9969 0.6634 0.4398; 0.1439 0.9136 0.4313; 0.0029 0.5007 0.6953; 0.1434 0.7634 0.6859; 0.0037 0.6656 0.9354; 0.1650 0.9183 0.9422; 0.3310 0.0047 0.1974; 0.5046 0.2394 0.1914; 0.3292 0.1917 0.4297; 0.5279 0.4067 0.4397; 0.3271 0.9955 0.7044; 0.4965 0.2214 0.6777; 0.3328 0.1670 0.9433; 0.4958 0.4165 0.9589; 0.3350 0.4745 0.2045; 0.5018 0.7752 0.1778; 0.3326 0.6891 0.4574; 0.5196 0.9119 0.4387; 0.3173 0.4886 0.6903; 0.5181 0.7589 0.6929; 0.3284 0.6611 0.9736; 0.4816 0.9104 0.9337; 0.6719 0.9995 0.2064; 0.8325 0.2310 0.1804; 0.6725 0.1628 0.4432; 0.8341 0.4149 0.4603; 0.6719 0.9980 0.6960; 0.8334 0.2512 0.6931; 0.6638 0.1878 0.9282; 0.8381 0.4197 0.9450; 0.6542 0.4920 0.1802; 0.8517 0.7615 0.1820; 0.6695 0.6646 0.4601; 0.8349 0.9129 0.4437; 0.6840 0.5090 0.6965; 0.8367 0.7517 0.6922; 0.6690 0.6691 0.9444; 0.8533 0.9089 0.9312"}}, "run_times": ["one phase's search with PET-MAD, and its r²SCAN+rVV10 relaxations in our DFT code (96 atoms): 242 s on 4 vCPUs (AMD EPYC).", "one phase's search with PET-MAD, and its r²SCAN+rVV10 relaxations in our DFT code (96 atoms): 133 s on 8 vCPUs (AMD EPYC).", "one phase's r²SCAN+rVV10 relaxations in our DFT code as a clamped film, with starts and steps from PET-MAD (96 atoms): 207 s on 8 vCPUs (Intel Xeon).", "r²SCAN+rVV10 relaxations and responses to fields and strains, for 1 phase, in our DFT code (96 atoms): 674 s on 16 vCPUs (AMD EPYC).", "the phases relaxed again in r²SCAN, in our DFT code, with steps from PET-MAD (96 atoms): 162 s on 8 vCPUs (Intel Xeon).", "r²SCAN relaxations and responses to fields and strains, for 1 phase, in our DFT code (96 atoms): 977 s on 16 vCPUs (AMD EPYC 9755).", "the phases relaxed again in PBEsol, in our DFT code, with steps from PET-MAD (96 atoms): 59 s on 8 vCPUs (AMD EPYC).", "PBEsol relaxations and responses to fields and strains, for 1 phase, in our DFT code (96 atoms): 707 s on 16 vCPUs (Intel Xeon).", "the phases relaxed again in LDA, in our DFT code, with steps from PET-MAD (96 atoms): 153 s on 8 vCPUs (Intel Xeon).", "LDA relaxations and responses to fields and strains, for 1 phase, in our DFT code (96 atoms): 557 s on 16 vCPUs (AMD EPYC 9755).", "HSE06 single points in our DFT code, with a search for lower electronic states (96 atoms): 146 s on 16 vCPUs (AMD EPYC)."]}